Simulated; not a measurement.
{"formula": "LaRhGa2Al4", "space_group": "P4/mmm", "property": "relaxed structure and formation energy", "method": {"name": "r²SCAN", "program": "dft", "known_error": "On alloys and other crystals with few anions or none in our tests, it missed measured formation enthalpies by 0.05 eV per atom and volumes by 1.5% on average. Its competing phases and elements may have used one too. Put on one zero, their energies agreed within 0.13 meV per atom in nine of ten, but about one magnetic run in fifty ended in another state."}, "notes": ["A learned potential took the relaxation's first steps, and DFT finished it. No distortion of lower symmetry was looked for, except any that an order of spins or orbitals brings, so the crystal may be unstable against one.", "The hull is built from a list of measured and predicted phases of these elements, in the same method. Most of those were relaxed by a learned potential and then loosely by DFT, which in a few left the potential's cell as it was.", "In our tests the cohesive energies of 22 transition metals missed by 0.4 eV per atom on average, and a compound carries its elements' errors in proportion.", "The states at the Fermi level are averaged over about 0.1 eV.", "The formation energy is relative to double hcp La, fcc Rh, α-Ga and fcc Al.", "Our list of phases has no other structure of this formula, so none was compared."], "values": {"formation_energy_eV_per_atom": -0.727, "energy_above_hull_meV_per_atom": 0, "cohesive_energy_eV_per_atom": 4.4, "band_gap_eV": 0.0, "states_at_fermi_level_per_eV_per_atom": 0.27, "unenhanced_sommerfeld_coefficient_mJ_per_K2_per_mol_of_atoms": 0.64, "density_g_per_cm3": 5.44, "volume_Å3_per_atom": 18.65, "magnetic_order": "none", "dimensions_of_bonding": 3, "is_polar": false, "nearest_neighbours_Å": {"Ga–Ga": 2.44, "Rh–Al": 2.52, "La–Ga": 3.24}, "neighbours": {"La": "8 Ga at 3.24 Å and 8 Al at 3.49 Å", "Rh": "8 Al at 2.52 Å [cube]", "Ga": "1 Ga at 2.44 Å, 4 Al at 2.63 Å and 4 La at 3.24 Å", "Al": "2 Rh at 2.52 Å, 2 Ga at 2.63 Å, 5 Al (1 at 2.72 and 4 at 3.01 Å) and 2 La at 3.49 Å"}, "lowest_mixture_of_other_formulas": [{"formula": "Rh2Al5", "space_group": "P6_3/mmc", "share_of_atoms": 0.438, "formation_energy_eV_per_atom": -0.797, "structure_is_from": "the Materials Project"}, {"formula": "LaGa2Al2", "space_group": "I4/mmm", "share_of_atoms": 0.312, "formation_energy_eV_per_atom": -0.551, "structure_is_from": "the Materials Project"}, {"formula": "LaGa2Al", "space_group": "C2/m", "share_of_atoms": 0.25, "formation_energy_eV_per_atom": -0.667, "structure_is_by_analogy": true}], "energy_above_that_mixture_meV_per_atom": -40}, "structure": {"cell": {"a": 4.25, "c": 8.261}, "sites": [["La", "1a", 0, 0, 0], ["Rh", "1b", 0, 0, 0.5], ["Ga", "2h", 0.5, 0.5, 0.1477], ["Al", "4i", 0, 0.5, 0.3352]], "relaxed_in": "r²SCAN", "before_relaxation": {"source": "a guess, made by putting other elements into another crystal's structure, and relaxing or resizing it with learned potentials", "space_group": "P4/mmm", "cell": {"a": 4.24, "c": 8.267}, "sites": [["La", "1a", 0, 0, 0], ["Rh", "1b", 0, 0, 0.5], ["Ga", "2h", 0.5, 0.5, 0.1452], ["Al", "4i", 0, 0.5, 0.3352]]}}, "notes_on_the_results": {"notes": ["The relaxed crystal is itself among the listed phases, one built by analogy with a form of LaPdGa₂Al₄.", "No moments survive from a start with parallel spins."]}, "run_times": {"relaxation_and_ground_state": ["The learned potential PET-MAD, first guess at the structure, which DFT may not use (8 atoms): 12 s on 4 vCPUs (AMD EPYC).", "r²SCAN single point, 4 runs (8 atoms): from 7 s (192 k-points, light settings) to 14 s (192 k-points, spin-polarised, light settings) on 4 vCPUs (AMD EPYC), summing to 48 s.", "r²SCAN relaxation (8 atoms, 294 k-points, 6 steps): 18 s on 4 vCPUs (AMD EPYC).", "r²SCAN relaxation (8 atoms, 576 k-points, 4 steps): 9 s on 16 vCPUs (AMD EPYC).", "r²SCAN single point with band energies (8 atoms, 294 k-points, bands at 158 k-points): 19 s on 4 vCPUs (AMD EPYC).", "Together these used 8.9 vCPU-minutes."]}}